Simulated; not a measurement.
{"formula": "Ag2GaAlO4", "space_group": "P-3m1", "property": "point defect", "of": {"defect": "O vacancy", "site": ["O", "2d", "1/3", "2/3", 0.0827]}, "method": {"name": "r²SCAN supercell at one k-point, searched from several starting structures in PBEsol, corrected for its size, and set against HSE06's band edges", "program": "VASP 6.6.1, with our DFT code for the band edges and the permittivity, and pydefect 0.10.1 for the correction", "known_error": "Seven anion vacancies' levels were 0.6 eV from measured ones on average; formation energies were 0.5 eV off for Schottky and Frenkel pairs, nearly all in halides, and a like calculation of neutral oxygen vacancies was 0.8 eV off."}, "notes": ["The remaining notes are on the crystal's structure and ground state.", "r²SCAN puts Cu's and Ag's filled d levels too high, so such a compound's gap is typically 0.8 to 1.5 eV too narrow, and can close."], "caution": "Some of these results are doubtful; see the notes after them.", "values": {"host_band_gap_eV": 2.42, "stable_charges": [2, 1, 0], "further_charges_may_be_stable": true, "transition_levels": [{"charges": "+2/+1", "above_valence_band_eV": 1.03, "below_conduction_band_eV": 1.4}, {"charges": "+1/0", "above_valence_band_eV": 1.35, "below_conduction_band_eV": 1.07}], "formation_energy_with_fermi_level_at_valence_band_top_eV": {"+2": 0.87, "+1": 1.9, "0": 3.25}, "formation_energy_with_fermi_level_in_mid_gap_eV": 3.11, "growth_for_these_energies": {"chemical_potentials_from_elements_at_0_K_eV": {"O": -0.92}, "in_equilibrium_with": ["the phases into which the crystal would decompose, in its place", "elemental Ag", "solid AgAlO₂ from the Materials Project", "solid Al₂O₃ from the Materials Project"]}, "unpaired_electrons": {"+2": 0, "+1": 1, "0": 0}, "capture_of_a_carrier": {"charge_before": 0, "captures": "hole", "zero_phonon_line_eV": 1.35, "relaxation_energy_eV": 0.55, "mean_phonon_energy_meV": 36, "huang_rhys_factor": 15.5, "classical_barrier_to_nonradiative_capture_eV": 0.29, "emission_peak_if_radiative_eV": 0.8, "emission_width_at_300_K_eV": 0.43}}, "structure": {"cell": {"a": 2.931, "c": 12.349}, "sites": [["Ag", "2d", "1/3", "2/3", 0.253], ["Ga", "1a", 0, 0, 0], ["Al", "1b", 0, 0, 0.5], ["O", "2d", "1/3", "2/3", 0.0827], ["O", "2d", "1/3", "2/3", 0.4238]], "relaxed_in": "r²SCAN", "starting_structure": "a calculated one from the Open Quantum Materials Database"}, "ground_state": {"method": "r²SCAN", "program": "our DFT code", "energy_above_hull_meV_per_atom": 8, "magnetic_order": "none"}, "notes_on_the_results": {"notes": ["Charges from +2 to 0 were calculated, in a supercell of 96 atoms whose images lie 10.2 Å apart. There, at one mean-value k-point, away from Γ, VASP relaxed eight defect structures with PBEsol, and then, with r²SCAN, the best at each charge that the defect held. A relaxation stops, often at its first step in the second functional, once it is predicted to gain under 4 meV more in the first or 8 meV in the second, and that gain is counted. One that runs out of steps may have up to 50 meV left. The size correction (after Kumagai and Oba) uses a static permittivity of 8.2 to 11.4 by axis. Of two sites it is on the one that is lowest at a charge of +2, by 0.27 eV in PBEsol. Its other charges were started only there, and on another site its levels may differ.", "Aligned by the mean electrostatic potential, HSE06's valence-band top lies 0.69 eV below r²SCAN's, and its conduction-band bottom 0.24 eV above r²SCAN's, whose gap is 1.49 eV with the supercell's settings. Unless it is said below, a deep level stays put while those edges move, so its depth changes by that edge's shift.", "At a charge of +2, its 3 nearest Ga (at first 1.98 Å away) move about 0.2 Å outwards, and its nearest Ag (at first 2.10 Å away) moves about 0.05 Å inwards. At a charge of +1, with one unpaired electron, its 3 nearest Ga (at first 1.98 Å away) move about 0.1 Å outwards, and its nearest Ag (at first 2.10 Å away) moves about 0.2 Å inwards. At a charge of 0, its 3 nearest Ga (at first 1.98 Å away) move by under 0.05 Å on average, and its nearest Ag (at first 2.10 Å away) moves about 0.6 Å inwards.", "By these energies the crystal can't form from O₂ at 1000 K and 1 bar (−1.10 eV for O), so, of the growths that its competing phases allow, the one that needs the least of that gas is taken, whether or not it is the best. These energies put the crystal 8 meV per atom above its competing phases of other formulas, which is within the functional's error, so it is taken as level with them, which narrows the chemical potentials' range or fixes them.", "At a charge of 0 the defect can capture a hole from the valence-band top, which frees 1.35 eV. The atoms then move, by 4.7 amu^½ Å in mass-weighted distance, and give 0.55 eV to phonons, so the emission peaks at 0.80 eV. Of that relaxation, 0.14 eV is the correction for the cell's size, mostly for the ions' polarisation beyond it. The motion and its forces are only those within the cell. By the forces that set off that motion, the phonons' mean energy is 36 meV, and so the Huang–Rhys factor is 16. That makes the band 0.33 eV wide at half its height in the cold, and 0.43 eV at 300 K. The two states' parabolas cross 0.29 eV up, which is the classical barrier to capture without light. Any error in HSE06's gap passes into these energies. Stiff modes rule the phonons' mean energy, so the Huang–Rhys factor is a lower bound. In our tests in GaN, this method's emission peaks were 0.15 to 0.9 eV too low.", "No run was made at a negative charge, since the search stops where PBEsol shows no level of the defect's own for more electrons, so such a state isn't ruled out.", "HSE06 often makes so wide a gap too narrow, by a few tenths of an eV or, in the widest, by over 2 eV, so levels may lie further from one edge or both than is given, and one just inside the true gap may be missed. The edges' error also passes into the formation energies of charged states, and of those with a shallow or localised carrier."]}, "run_times": {"this_property": ["Our DFT code, r²SCAN single point (8 atoms, 128 k-points): 5 s on 4 vCPUs (AMD EPYC).", "Our DFT code, HSE06 single point with band energies (8 atoms, 225 k-points, bands at 3 k-points): 62 s on 16 vCPUs (AMD EPYC).", "Our DFT code, r²SCAN single point with band energies (8 atoms, 225 k-points, bands at 4 k-points): 7 s on 4 vCPUs (AMD EPYC).", "Our DFT code, r²SCAN DFPT Γ-point phonons, permittivity and Born charges with their ground state (8 atoms, 225 k-points, further k-points of its own for the field's response): 18 s on 16 vCPUs (AMD EPYC).", "pydefect, finite-size charge corrections, 9 runs: 2 to 3 s each on 4 vCPUs, summing to 20 s.", "Its runs, timed or not, include those on the perfect crystal, and any on an element, but not those behind its hull of competing phases."]}}